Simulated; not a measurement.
{"formula": "Sc3ZrAl8", "space_group": "R3m", "property": "relaxed structure and formation energy", "method": {"name": "r²SCAN", "program": "dft", "known_error": "On alloys and other crystals with few anions or none in our tests, it missed measured formation enthalpies by 0.05 eV per atom and volumes by 1.5% on average. Its competing phases and elements may have used one too. Put on one zero, their energies agreed within 0.13 meV per atom in nine of ten, but about one magnetic run in fifty ended in another state."}, "notes": ["A learned potential took the relaxation's first steps, and DFT finished it. No distortion of lower symmetry was looked for, except any that an order of spins or orbitals brings, so the crystal may be unstable against one.", "The hull is built from a list of measured and predicted phases of these elements, in the same method. Most of those were relaxed by a learned potential and then loosely by DFT, which in a few left the potential's cell as it was.", "In our tests the cohesive energies of 22 transition metals missed by 0.4 eV per atom on average, and a compound carries its elements' errors in proportion.", "The states at the Fermi level are averaged over about 0.1 eV.", "A label such as Sc1 counts that element's sites, in the structure's order.", "The formation energy is relative to hcp Sc (ferromagnetic in r²SCAN, unlike the real metal; the moments lower that metal by about 40 meV per Sc atom), ω-Zr (lower in r²SCAN than its usual form) and fcc Al.", "Our list of phases has no other structure of this formula, so none was compared."], "values": {"formation_energy_eV_per_atom": -0.551, "energy_above_hull_meV_per_atom": 0, "cohesive_energy_eV_per_atom": 4.43, "band_gap_eV": 0.0, "states_at_fermi_level_per_eV_per_atom": 0.39, "unenhanced_sommerfeld_coefficient_mJ_per_K2_per_mol_of_atoms": 0.92, "density_g_per_cm3": 3.43, "volume_Å3_per_atom": 17.85, "magnetic_order": "none", "dimensions_of_bonding": 3, "is_polar": true, "nearest_neighbours_Å": {"Al–Al": 2.65, "Sc–Al": 3.11, "Zr–Al": 3.11}, "neighbours": {"Sc1": "12 Al (3 at 3.11 and 9 at 3.12 Å), 1 Sc at 3.26 Å and 3 Zr at 3.26 Å", "Sc2": "12 Al (9 at 3.13 and 3 at 3.14 Å) and 4 Sc (1 at 3.26 and 3 at 3.27 Å)", "Sc3": "12 Al (9 at 3.13 and 3 at 3.14 Å), 1 Zr at 3.26 Å and 3 Sc at 3.27 Å", "Zr": "12 Al (3 at 3.11, 6 at 3.12 and 3 at 3.13 Å) and 4 Sc at 3.26 Å", "Al1": "6 Al (3 at 2.65 and 3 at 2.66 Å), 3 Sc at 3.12 Å and 3 Zr at 3.13 Å [icosahedron]", "Al2": "6 Al (3 at 2.67 and 3 at 2.68 Å) and 6 Sc at 3.13 Å [icosahedron]", "Al3": "6 Al (1 at 2.65, 2 at 2.66 and 3 at 2.67 Å), 1 Zr at 3.11 Å and 5 Sc (2 at 3.12, 2 at 3.13 and 1 at 3.14 Å) [icosahedron]", "Al4": "6 Al (3 at 2.66, 2 at 2.67 and 1 at 2.68 Å), 4 Sc (1 at 3.11, 2 at 3.13 and 1 at 3.14 Å) and 2 Zr at 3.12 Å [icosahedron]"}, "lowest_mixture_of_other_formulas": [{"formula": "ScAl2", "space_group": "Fd-3m", "share_of_atoms": 0.75, "formation_energy_eV_per_atom": -0.53, "structure_is_from": "the Materials Project"}, {"formula": "ZrAl2", "space_group": "P6_3/mmc", "share_of_atoms": 0.25, "formation_energy_eV_per_atom": -0.607, "structure_is_from": "the Materials Project"}], "energy_above_that_mixture_meV_per_atom": -1}, "structure": {"cell": {"a": 5.33, "c": 26.115}, "sites": [["Sc", "3a", 0, 0, 0], ["Sc", "3a", 0, 0, 0.1249], ["Sc", "3a", 0, 0, 0.5002], ["Zr", "3a", 0, 0, 0.6251], ["Al", "3a", 0, 0, 0.3127], ["Al", "3a", 0, 0, 0.8124], ["Al", "9b", 0.1669, 0.8331, 0.3953], ["Al", "9b", 0.1665, 0.8335, 0.8965]], "relaxed_in": "r²SCAN", "before_relaxation": {"source": "a calculated one from the Alexandria database", "space_group": "R3m", "cell": {"a": 5.346, "c": 26.209}, "sites": [["Sc", "3a", 0, 0, 0], ["Sc", "3a", 0, 0, 0.125], ["Sc", "3a", 0, 0, 0.5001], ["Zr", "3a", 0, 0, 0.6252], ["Al", "3a", 0, 0, 0.3127], ["Al", "3a", 0, 0, 0.8125], ["Al", "9b", 0.1669, 0.8331, 0.3953], ["Al", "9b", 0.1666, 0.8334, 0.8965]]}}, "notes_on_the_results": {"notes": ["The relaxed crystal is itself among the listed phases, one from Alexandria.", "No lower state came from starting with parallel or opposed spins."]}, "run_times": {"relaxation_and_ground_state": ["The learned potential PET-MAD, first guess at the structure, which DFT may not use (12 atoms): 9 s on 4 vCPUs (AMD EPYC).", "r²SCAN single point, 9 runs (12 atoms): from 11 s (196 k-points, light settings) to 23 s (196 k-points, spin-polarised, light settings) on 4 vCPUs (AMD EPYC), summing to 2.9 min.", "r²SCAN single point, 2 runs (24 atoms, 98 k-points, spin-polarised, light settings): 15 to 16 s each on 16 vCPUs (AMD EPYC).", "r²SCAN relaxation (12 atoms, 196 k-points, 5 steps): 10 s on 16 vCPUs (AMD EPYC).", "r²SCAN single point with band energies (12 atoms, 242 k-points, bands at 150 k-points): 13 s on 16 vCPUs (AMD EPYC).", "Together these used 27 vCPU-minutes."]}}